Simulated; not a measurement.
{"step": "BCl3* → BCl2* + Cl*", "face": "Rh(211)", "about": "Part of a network of reactions for the thermal atomic layer deposition of Rh on itself. The slab was cut from the crystal at rev-vdW-DF2's lattice (a = 3.811 Å), and is 8.4 Å thick, with its lowest 50% of atoms held. It has (111) terraces three atoms wide, between (100) steps. In rev-vdW-DF2's tests of this slab with Cl, CO and an adatom, a finer k-mesh than the energies' moved an energy of adsorption by up to 0.02 eV (1.3%), a wider cell (where the site was the same) by 0.006 eV (0.4%), and more held layers by 0.03 eV (1.7%), where the percentages are of those energies' mean size. The clean slab has no moment in rev-vdW-DF2, but r²SCAN+rVV10 has a magnetic state that is 2 meV an atom lower, which isn't used.", "method": "Plane-wave PAW DFT in our DFT code. rev-vdW-DF2 made the structures and vibrations, from starts that learned potentials proposed, and r²SCAN+rVV10, optB88-vdW and RPBE are single points on those structures. optB88-vdW is close kin to rev-vdW-DF2, so their agreement shows little, and RPBE has no dispersion, so it binds large fragments too weakly. A star marks what is adsorbed. Each fragment is alone in its cell on a clean face, where a film that grows is crowded and rough. Energies are electronic, with no zero-point energy unless they say so. The slab is Rh72, with its lowest 36 atoms held, in a cell of 1.07 nm² by 25 Å, with a dipole correction. Its k-mesh is 2×2 shifted for structures and 3×3 for energies, which are extrapolated from a Gaussian smearing of 0.2 eV. Each energy had a search for lower electronic states. rev-vdW-DF2's also tested for a magnet, and the other methods have spin only where it found one. Wavenumbers are with the slab held still, so by the reduced mass the stretch of a bond to one of its atoms is too low, by up to about half where that atom is much the lighter. Reactants and products are each at their lowest found, and apart, from runs that aren't among those timed here. Free molecules and solids were relaxed in rev-vdW-DF2 too, in cells and meshes of their own, and each method has one cutoff for them and the slab. Atoms count as bonded within 1.22 times the sum of their covalent radii plus 0.1 Å, and hollows of different stacking aren't told apart.", "search": "The learned potential PET-MAD began 18 scans and 40 guesses with the bonds half made, and refined the lowest, which it also tried at 24 other places. Another learned potential climbed from 32 copies of the lowest tops. DFT tried 4 of the lowest paths, and a lower one may exist. Moves between sites and conformers are taken to be faster than the step. One calculator jumped between all these structures, which is the likely cause of any warning on its trajectory's energy.", "known_errors": ["Against 15 barriers of small molecules on Ru, Rh, Ir and NiAl, derived from measurements (three are those of functionals that match molecular beams, one of them RPBE), the mean absolute error was 0.41 eV (46% of the mean size) in rev-vdW-DF2, 0.50 (55%) in r²SCAN+rVV10, 0.35 (39%) in optB88-vdW and 0.16 (18%) in RPBE. On average rev-vdW-DF2 put the 7 from the gas 0.56 eV (77%) too low, the 5 splittings on the surface 0.29 eV (31%) too low and the 3 recombinations 0.28 eV (22%) too high. In rev-vdW-DF2, 29 differences between them of over 0.2 eV (0.87 on average) were 58% off, and 86% had the right sign. So rev-vdW-DF2 missed our pass mark (0.2 eV and 25%, with differences under 50% off and 85% right in sign). RPBE met it. Trends between faces are barely tested. No measured case had a halogen, a precursor or a large ligand, or was on Mo or a silicide.", "A random 162 steps were searched again on PET-MAD alone, about three times as hard and from another seed. In rev-vdW-DF2 its top was over 0.1 eV lower (about 14% of a typical barrier) in 24, and that much higher in 11. Only 10 of the lower ones were converged saddles that lead to the products, and those were at most 0.5 eV lower.", "As a test of the program alone, VASP made r²SCAN+rVV10 single points on the same structures for 1099 steps of smaller fragments without spin. Its barriers differed from our DFT code's by a mean 0.004 eV (0.6% of their mean size), and by at most 0.03."], "outcome": "The top is a saddle that was converged on DFT's forces, with a negative curvature along its mode. DFT relaxations from its two sides gave the structures before and after it. Those could stop at 0.05 eV/Å, so either may be a shelf and no true minimum.", "top_above_the_reactants_eV": {"rev-vdW-DF2": 0.06, "r²SCAN+rVV10": 0.05, "optB88-vdW": 0.06, "RPBE": 0.07, "range": "0.02 eV, of values near zero (0.01 eV without RPBE)"}, "top_above_the_free_molecule_eV": {"rev-vdW-DF2": -1.73, "r²SCAN+rVV10": -2.11, "optB88-vdW": -1.67, "RPBE": -0.56, "range": "1.55 eV, 102% of their mean size (0.44 eV without RPBE)", "signs": "agree"}, "reaction_energy_eV": {"rev-vdW-DF2": -0.94, "r²SCAN+rVV10": -1.05, "optB88-vdW": -0.92, "RPBE": -0.68, "range": "0.37 eV, 41% of their mean size (0.13 eV without RPBE)", "signs": "agree"}, "rates": {"about": "By transition-state theory, at kT/h over the highest in free energy of the top and the two sides, with no tunnelling, diffusion or count of equivalent paths. Where two fragments meet, a constant is per site, and is to be multiplied by both coverages. The adsorbate's atoms vibrate harmonically on a rigid slab, with imaginary modes and those under 50 cm⁻¹ raised to that, which understates the entropy of what is loosely bound.", "°C": [200, 300, 400], "forward": {"rev-vdW-DF2_zero_point_change_to_the_top_eV": -0.02, "rev-vdW-DF2_prefactor_over_the_top_at_300_°C_per_s": "4.4e+12", "log10_rate_constant_per_s": {"rev-vdW-DF2": [12.1, 12.3, 12.3], "r²SCAN+rVV10": [12.2, 12.3, 12.4], "optB88-vdW": [12.1, 12.2, 12.3], "RPBE": [12.0, 12.1, 12.2], "range": [0.2, 0.2, 0.2], "range_without_RPBE": [0.1, 0.1, 0.1]}}, "backward": {"rev-vdW-DF2_zero_point_change_to_the_top_eV": 0.0, "rev-vdW-DF2_prefactor_over_the_top_at_300_°C_per_s": "3.7e+12", "log10_rate_constant_per_s": {"rev-vdW-DF2": [1.9, 3.7, 5.0], "r²SCAN+rVV10": [0.8, 2.8, 4.3], "optB88-vdW": [2.1, 3.9, 5.2], "RPBE": [4.5, 6.0, 6.9], "range": [3.7, 3.2, 2.6], "range_without_RPBE": [1.3, 1.1, 0.9]}}, "from_the_gas": {"about": "Of an ideal gas that is trapped at every collision, and then either leaves or takes this step, on 15 sites a nm².", "collisions_per_site_and_s_at_10_Pa": [7500.0, 6800.0, 6300.0], "log10_chance_per_collision": {"rev-vdW-DF2": [0.0, 0.0, 0.0], "r²SCAN+rVV10": [0.0, 0.0, 0.0], "optB88-vdW": [0.0, 0.0, 0.0], "RPBE": [0.0, 0.0, -0.1], "range": [0.0, 0.0, 0.1], "range_without_RPBE": [0.0, 0.0, 0.0]}}}, "in_rev-vdW-DF2": {"apart": {"BCl3*": "Cl to 1 Rh (×3); B to 2 Rh", "Cl*": "Cl to 2 Rh", "BCl2*": "Cl to 2 Rh; B to 2 Rh; Cl to 1 Rh"}, "along_the_path": {"before": {"eV_against_the_top_on_the_structures_mesh": -0.06, "parting_Cl1–B2_Å": 1.9, "bonded": "Cl to 1 Rh (×3); B to 2 Rh"}, "top": {"eV_against_the_top_on_the_structures_mesh": 0.0, "parting_Cl1–B2_Å": 2.17, "bonded": "Cl to 1 Rh (×3); B to 2 Rh"}, "after": {"eV_against_the_top_on_the_structures_mesh": -0.75, "parting_Cl1–B2_Å": 3.21, "bonded": "Cl to 2 Rh; B to 3 Rh; Cl to 1 Rh (×2)"}}, "at_the_top": {"bonds_to_the_slab_Å": {"Cl1–Rh(s)": [2.36], "B2–Rh(s)": [2.1, 2.24], "Cl3–Rh(s)": [2.45], "Cl4–Rh(s)": [2.54]}, "own_bonds_Å": {"Cl1–B2": 2.17, "B2–Cl3": 1.86, "B2–Cl4": 1.84}, "bader_charge_e": -0.36, "bader_charges_e": {"Cl1": -0.42, "B2": 1.21, "Cl3": -0.56, "Cl4": -0.58}, "work_function_eV": {"clean": 5.15, "with_it": 5.23}, "d_band_centre_of_the_bonded_atoms_when_clean_eV": -1.69, "largest_move_of_a_slab_atom_Å": 0.11, "wavenumbers_cm-1": "192i 53 53 85 146 171 174 215 262 323 603 657", "structure_Å": "Cl1 0.00 0.00 2.35; B2 -1.93 0.62 1.57; Cl3 -2.35 2.17 2.51; Cl4 -3.10 -0.78 1.85; Rh(s) -0.48 0.37 0.07; Rh(s) -2.62 2.14 0.08; Rh(s) -2.97 -0.49 -0.67"}}, "notes": ["No barrier was sought between the gas and its adsorbed state."], "run_times": ["a search for a fragment's poses with the learned potential PET-MAD (76 atoms): 598 s on 16 vCPUs (Intel Xeon).", "a search for a step's saddles with the learned potential PET-MAD (76 atoms): 1,037 s on 16 vCPUs (Intel Xeon).", "rev-vdW-DF2 search for a saddle and its ends in our DFT code, with the learned potential PET-MAD choosing the steps, 2 runs (76 atoms): 380 to 1,093 s each on 16 vCPUs (AMD EPYC, Intel Xeon).", "rev-vdW-DF2 relaxation of a slab in our DFT code (72 atoms): 34 s on 16 vCPUs (AMD EPYC).", "rev-vdW-DF2 single point on a slab in our DFT code, with a search for lower electronic states, 3 runs (72 to 76 atoms): 25 to 363 s each on 16 vCPUs (AMD EPYC).", "r²SCAN+rVV10 single point on a slab in our DFT code, with a search for lower electronic states, 2 runs (72 to 76 atoms): 122 to 316 s each on 16 vCPUs (AMD EPYC, Intel Xeon).", "optB88-vdW single point on a slab in our DFT code, with a search for lower electronic states, 2 runs (72 to 76 atoms): 38 to 52 s each on 16 vCPUs (AMD EPYC).", "RPBE single point on a slab in our DFT code, with a search for lower electronic states, 2 runs (72 to 76 atoms): 29 to 51 s each on 16 vCPUs (AMD EPYC).", "searches for saddles and their ends with a learned potential, and not DFT (76 atoms): 18 s on one shared H100.", "rev-vdW-DF2 force constants of an adsorbate by finite differences in our DFT code (76 atoms): 1,606 s on 16 vCPUs (Intel Xeon)."]}